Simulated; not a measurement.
{"case": "In in place of Ge or Si at the interface of Ge on Si(111)", "method": "The results below are calculated by density functional theory, and not measured. Each follows the name of its functional. The learned potential PET-MAD relaxed 137 starting structures. From its lowest and displacements of the best, r²SCAN in our DFT code (PAW, 500 eV, Gaussian smearing of 0.1 eV) relaxed 20 to 0.02 eV/Å on a shifted 3×3 k-mesh, and gave the listed sites' values on 9×9. The cell keeps the clean superlattice's size. HSE06, also in our DFT code, ran on the whole cell at r²SCAN's structures. Its value is its difference from r²SCAN on 3×3, added to r²SCAN's. Taking that on 2×2 instead moves the energies and shifts that are given by up to 0.01 eV. Band edges are the bulk crystal's in the same functional, placed in the cell by the potential at its atoms. A site has spin only where a moment is given. Nothing has spin–orbit coupling.", "check_against_measurements": "Eight partition energies, of B, P and As between Si or Ge and SiGe and of Be and Zn at junctions on GaAs and InP, were compared with values worked out from measured concentrations, after scaling to the measured alloy where that differed. r²SCAN had the preferred side right in all eight and missed them by 0.05 eV (root mean square), and HSE06 by 0.07 eV, against 0.12 eV for guessing no preference. Arsenic was tested only against Ge, and the values on Si are means over two ordered alloys, of which that with 25% Ge gave P no preference. No measurement tested the segregation energies to the interface itself, the shifts, the offsets, any interstitial, any other dopant or host, or any other sort of junction.", "numerical_checks": "In 13 cases at such junctions, r²SCAN single points in VASP came within 0.02 eV of our DFT code's for one segregation energy each and any shift, and a finer k-mesh moved those by up to 0.02 eV. A longer search found no lower site for that energy. In eight more, with Li, Na, Cu, Br, Tl, Pb, Sc and Cd, r²SCAN in VASP came within 0.03 eV.", "limits": "This is one ordered interface at 0 K, with one dopant atom in each cell. It has no steps, dislocations, vacancies, clusters or second phases, which can dominate a real sample, and nothing tests whether so much of the dopant would dissolve.", "interface": "Calculated figures here are r²SCAN's, unless another method is named. The cell is a coherent (111) superlattice of 28 Å of Si and 30 Å of Ge, in the diamond structure, at r²SCAN's lattice constant of Si (a = 5.444 Å). The Ge is compressed by 4.1% in the plane. The interfaces lie between bilayers. In r²SCAN the clean cell has a gap of only 0.11 eV on a k-mesh through Γ, so a small shift of the bands can move charge between the layers. The atoms and the period were relaxed in r²SCAN from the ideal lattice's sites. No intermixed or stepped interface was tried, and there are no dislocations.", "definitions": "The segregation energy is that of the cell with In on the lowest site found at the interface, less that with it on the lowest found in one side's interior, both in place of Ge or Si. It is negative where the dopant prefers the interface, which reaches from about 4.5 Å under the boundary to 3.3 Å over it. The boundary is the height at which Si, below, meets Ge. The energies in sites count from that lowest site at the interface. Every cell is neutral and has one dopant, so in an interior too the dopants form a sheet. Its carriers can pass to the other side, 1 to 2 nm away, so that reference isn't a bulk crystal's at a set Fermi level. The shift is the rise that the dopant gives to the bands of Ge against those of Si, from the electrostatic potential at each side's deep atoms, followed along its slope to the boundary. Only one of the cell's two interfaces is doped. An offset is the edge of Ge less that of Si. In was also tried as an interstitial, with DFT only where the potential put that near the lowest. Sites that replace different atoms are compared at the chemical potentials that the crystals Si and Ge set.", "warnings": ["There is no value at a lower density, so how far the results are from a lone dopant's is untested."], "dopant_density_in_1e14_per_cm2": 1.95, "segregation_energy_eV": {"from the interior of Si": {"r2SCAN": -0.42, "HSE06": -0.45}, "from the interior of Ge": {"r2SCAN": 0.05, "HSE06": 0.05}}, "band_offset_shift_eV": {"r2SCAN": null, "HSE06": null}, "lowest_site_at_the_interface": {"relaxed_in": "r2SCAN", "place": "the second atomic layer of Ge", "sort": "in place of Ge", "height_over_the_boundary_A": 2.2, "neighbours": "4 Ge at 2.52 to 2.53 Å", "replaces_atom": 77}, "partition_energy_eV": {"inside Ge less inside Si": {"r2SCAN": -0.47, "HSE06": -0.5}}, "band_offsets_eV": {"r2SCAN": {"clean": {"valence": 0.84, "conduction": 0.27}}, "HSE06": {"clean": {"valence": 0.95, "conduction": 0.35}}}, "sites": [{"relaxed_in": "r2SCAN", "place": "the interior of Si", "sort": "in place of Si", "height_over_the_boundary_A": -14.6, "neighbours": "4 Si at 2.51 to 2.52 Å", "replaces_atom": 33, "counts_as_the_interface": false, "energy_eV": {"r2SCAN": 0.42, "HSE06": 0.45}}, {"relaxed_in": "r2SCAN", "place": "the sixth atomic layer of Si", "sort": "in place of Si", "height_over_the_boundary_A": -8.3, "neighbours": "4 Si at 2.50 to 2.52 Å", "replaces_atom": 49, "counts_as_the_interface": false, "energy_eV": {"r2SCAN": 0.41}}, {"relaxed_in": "r2SCAN", "place": "the third atomic layer of Si", "sort": "in place of Si", "height_over_the_boundary_A": -4.3, "neighbours": "4 Si at 2.49 to 2.52 Å", "replaces_atom": 61, "counts_as_the_interface": true, "energy_eV": {"r2SCAN": 0.37}, "band_offset_shift_eV": {"r2SCAN": null}}, {"relaxed_in": "r2SCAN", "place": "the second atomic layer of Si", "sort": "in place of Si", "height_over_the_boundary_A": -2.0, "neighbours": "4 Si at 2.50 to 2.51 Å", "replaces_atom": 65, "counts_as_the_interface": true, "energy_eV": {"r2SCAN": 0.33}, "band_offset_shift_eV": {"r2SCAN": null}}, {"relaxed_in": "r2SCAN", "place": "the first atomic layer of Si", "sort": "in place of Si", "height_over_the_boundary_A": -1.1, "neighbours": "3 Si at 2.48 to 2.51 Å and 1 Ge at 2.54 Å", "replaces_atom": 69, "counts_as_the_interface": true, "energy_eV": {"r2SCAN": 0.22}, "band_offset_shift_eV": {"r2SCAN": null}}, {"relaxed_in": "r2SCAN", "place": "the first atomic layer of Ge", "sort": "in place of Ge", "height_over_the_boundary_A": 1.1, "neighbours": "1 Si at 2.50 Å and 3 Ge at 2.52 to 2.53 Å", "replaces_atom": 73, "counts_as_the_interface": true, "energy_eV": {"r2SCAN": 0.08, "HSE06": 0.08}, "band_offset_shift_eV": {"r2SCAN": null, "HSE06": null}}, {"relaxed_in": "r2SCAN", "place": "the second atomic layer of Ge", "sort": "in place of Ge", "height_over_the_boundary_A": 2.2, "neighbours": "4 Ge at 2.52 to 2.53 Å", "replaces_atom": 77, "counts_as_the_interface": true, "energy_eV": {"r2SCAN": 0.0, "HSE06": 0.0}, "band_offset_shift_eV": {"r2SCAN": null, "HSE06": null}}, {"relaxed_in": "r2SCAN", "place": "the interior of Ge", "sort": "in place of Ge", "height_over_the_boundary_A": 14.4, "neighbours": "4 Ge at 2.52 to 2.53 Å", "replaces_atom": 105, "counts_as_the_interface": false, "energy_eV": {"r2SCAN": -0.05, "HSE06": -0.05}}], "change_in_an_electrons_potential_energy": {"about": "In r²SCAN, with the dopant on that lowest site: the median over the other atoms in slices of 4 Å, against the deep atoms of Si.", "height_over_the_boundary_A": [-27, -22, -17, -14, -10, -6, -2, 2, 6, 10, 14, 18, 22, 26, 29], "eV": [-0.07, -0.05, -0.03, 0.0, 0.02, 0.07, 0.11, 0.06, 0.05, 0.01, -0.05, -0.08, -0.09, -0.09, -0.08]}, "why_null": ["For r²SCAN's shift, HSE06's shift and a shift in sites: the doped cell has a partly filled band or bent bands, so that the shift depends on where it's read."], "structures": {"about": "Cartesian positions in Å, both relaxed in r²SCAN. The doped one has the lowest site at the interface, and began from PET-MAD's relaxed structure. Atoms count from 1.", "cell": [[7.6995, 0.0, 0.0], [-3.8497, 6.668, 0.0], [0.0, 0.0, 58.1917]], "boundary_z": 27.82, "clean": ["Si 0.001 -0.001 0.702", "Si -1.924 3.333 0.703", "Si 3.851 0.000 0.702", "Si 1.926 3.333 0.702", "Si 0.001 2.222 1.483", "Si -1.924 5.556 1.483", "Si 3.851 2.222 1.483", "Si 1.926 5.556 1.483", "Si 0.001 2.222 3.841", "Si -1.924 5.556 3.841", "Si 3.850 2.222 3.841", "Si 1.925 5.556 3.841", "Si 1.926 1.111 4.627", "Si 0.001 4.445 4.627", "Si 5.775 1.111 4.627", "Si 3.850 4.445 4.627", "Si 1.925 1.111 6.984", "Si 0.000 4.445 6.984", "Si 5.774 1.111 6.983", "Si 3.850 4.445 6.983", "Si 0.000 0.000 7.769", "Si -1.925 3.334 7.769", "Si 3.850 0.000 7.769", "Si 1.925 3.334 7.769", "Si -0.001 0.000 10.125", "Si -1.926 3.334 10.125", "Si 3.849 0.000 10.125", "Si 1.924 3.334 10.125", "Si 0.000 2.223 10.910", "Si -1.925 5.557 10.911", "Si 3.849 2.223 10.911", "Si 1.924 5.557 10.911", "Si -0.001 2.223 13.267", "Si -1.926 5.557 13.267", "Si 3.848 2.223 13.267", "Si 1.924 5.557 13.267", "Si 1.924 1.112 14.052", "Si -0.001 4.446 14.052", "Si 5.774 1.112 14.052", "Si 3.849 4.446 14.052", "Si 1.923 1.112 16.409", "Si -0.002 4.446 16.409", "Si 5.773 1.112 16.409", "Si 3.848 4.446 16.409", "Si -0.001 0.001 17.194", "Si -1.926 3.335 17.194", "Si 3.848 0.001 17.194", "Si 1.923 3.335 17.194", "Si -0.002 0.001 19.551", "Si -1.927 3.335 19.551", "Si 3.848 0.001 19.551", "Si 1.923 3.335 19.551", "Si -0.002 2.224 20.336", "Si -1.927 5.558 20.336", "Si 3.848 2.224 20.336", "Si 1.923 5.558 20.336", "Si -0.003 2.224 22.693", "Si -1.928 5.558 22.693", "Si 3.847 2.224 22.693", "Si 1.922 5.558 22.693", "Si 1.922 1.113 23.478", "Si -0.002 4.447 23.478", "Si 5.772 1.113 23.478", "Si 3.847 4.447 23.478", "Si 1.922 1.113 25.837", "Si -0.003 4.447 25.837", "Si 5.772 1.113 25.837", "Si 3.847 4.447 25.837", "Si -0.003 0.001 26.617", "Si -1.927 3.335 26.617", "Si 3.847 0.002 26.617", "Si 1.922 3.335 26.617", "Ge -0.003 0.001 29.015", "Ge -1.927 3.336 29.015", "Ge 3.847 0.002 29.015", "Ge 1.922 3.335 29.015", "Ge -0.002 2.224 29.899", "Ge -1.927 5.558 29.899", "Ge 3.847 2.224 29.899", "Ge 1.922 5.558 29.899", "Ge -0.003 2.223 32.340", "Ge -1.928 5.557 32.340", "Ge 3.847 2.224 32.340", "Ge 1.922 5.558 32.340", "Ge 1.923 1.112 33.221", "Ge -0.002 4.446 33.221", "Ge 5.772 1.112 33.221", "Ge 3.847 4.446 33.221", "Ge 1.923 1.112 35.664", "Ge -0.002 4.446 35.665", "Ge 5.772 1.112 35.664", "Ge 3.847 4.446 35.664", "Ge -0.002 0.001 36.546", "Ge -1.927 3.335 36.546", "Ge 3.848 0.001 36.546", "Ge 1.923 3.334 36.546", "Ge -0.002 0.001 38.989", "Ge -1.926 3.334 38.990", "Ge 3.848 0.000 38.990", "Ge 1.924 3.334 38.990", "Ge -0.001 2.223 39.871", "Ge -1.926 5.557 39.871", "Ge 3.849 2.223 39.871", "Ge 1.924 5.557 39.871", "Ge -0.001 2.222 42.315", "Ge -1.926 5.557 42.315", "Ge 3.849 2.223 42.315", "Ge 1.924 5.556 42.315", "Ge 1.925 1.111 43.196", "Ge -0.001 4.445 43.196", "Ge 5.774 1.111 43.196", "Ge 3.849 4.445 43.196", "Ge 1.925 1.111 45.640", "Ge 0.000 4.445 45.640", "Ge 5.775 1.111 45.640", "Ge 3.850 4.445 45.640", "Ge 0.000 -0.001 46.521", "Ge -1.925 3.333 46.522", "Ge 3.850 -0.001 46.521", "Ge 1.925 3.334 46.522", "Ge 0.001 -0.001 48.965", "Ge -1.924 3.333 48.965", "Ge 3.850 -0.001 48.965", "Ge 1.925 3.333 48.965", "Ge 0.001 2.222 49.847", "Ge -1.924 5.556 49.847", "Ge 3.851 2.221 49.847", "Ge 1.926 5.556 49.847", "Ge 0.001 2.222 52.290", "Ge -1.924 5.556 52.290", "Ge 3.850 2.222 52.290", "Ge 1.926 5.556 52.290", "Ge 1.926 1.110 53.171", "Ge 0.001 4.444 53.171", "Ge 5.776 1.111 53.171", "Ge 3.851 4.444 53.171", "Ge 1.926 1.111 55.612", "Ge 0.001 4.445 55.612", "Ge 5.775 1.111 55.612", "Ge 3.851 4.445 55.612", "Ge 0.001 -0.001 56.497", "Ge -1.924 3.333 56.497", "Ge 3.851 -0.001 56.497", "Ge 1.926 3.333 56.497"], "doped": ["Si 0.005 -0.002 0.689", "Si -1.920 3.332 0.689", "Si 3.854 -0.002 0.690", "Si 1.930 3.332 0.689", "Si 0.005 2.220 1.464", "Si -1.920 5.554 1.465", "Si 3.855 2.220 1.465", "Si 1.930 5.554 1.465", "Si 0.005 2.220 3.819", "Si -1.920 5.554 3.819", "Si 3.855 2.220 3.819", "Si 1.930 5.554 3.819", "Si 1.930 1.109 4.600", "Si 0.005 4.443 4.600", "Si 5.780 1.109 4.600", "Si 3.855 4.443 4.600", "Si 1.930 1.109 6.953", "Si 0.005 4.443 6.953", "Si 5.779 1.109 6.953", "Si 3.855 4.443 6.952", "Si 0.005 -0.003 7.734", "Si -1.920 3.332 7.734", "Si 3.855 -0.003 7.734", "Si 1.930 3.332 7.733", "Si 0.005 -0.003 10.086", "Si -1.920 3.332 10.086", "Si 3.854 -0.002 10.088", "Si 1.930 3.332 10.086", "Si 0.005 2.220 10.866", "Si -1.920 5.554 10.868", "Si 3.855 2.220 10.868", "Si 1.930 5.554 10.868", "Si 0.004 2.220 13.217", "Si -1.921 5.554 13.221", "Si 3.854 2.221 13.221", "Si 1.929 5.554 13.221", "Si 1.928 1.109 14.001", "Si 0.004 4.441 14.001", "Si 5.780 1.109 14.001", "Si 3.854 4.443 14.005", "Si 1.927 1.110 16.353", "Si 0.004 4.441 16.353", "Si 5.780 1.110 16.353", "Si 3.853 4.443 16.359", "Si 0.004 -0.002 17.138", "Si -1.920 3.331 17.139", "Si 3.854 -0.003 17.126", "Si 1.928 3.331 17.139", "Si 0.003 -0.001 19.492", "Si -1.921 3.331 19.493", "Si 3.853 -0.003 19.475", "Si 1.926 3.331 19.493", "Si 0.003 2.220 20.281", "Si -1.917 5.557 20.265", "Si 3.853 2.214 20.265", "Si 1.924 5.557 20.266", "Si 0.003 2.220 22.639", "Si -1.914 5.558 22.617", "Si 3.853 2.212 22.616", "Si 1.924 5.558 22.618", "Si 1.930 1.107 23.418", "Si 0.004 4.446 23.417", "Si 5.775 1.107 23.418", "Si 3.856 4.441 23.363", "Si 1.928 1.108 25.779", "Si 0.000 4.446 25.778", "Si 5.773 1.108 25.779", "Si 3.853 4.442 25.700", "Si 0.000 -0.027 26.525", "Si -1.944 3.343 26.530", "Si 3.851 -0.002 26.572", "Si 1.947 3.345 26.525", "Ge -0.003 -0.055 28.901", "Ge -1.959 3.354 28.907", "Ge 3.841 0.002 28.980", "Ge 1.975 3.359 28.900", "In 0.006 2.219 30.000", "Ge -1.946 5.544 29.859", "Ge 3.854 2.242 29.858", "Ge 1.926 5.552 29.867", "Ge -0.001 2.222 32.525", "Ge -1.928 5.557 32.320", "Ge 3.847 2.221 32.320", "Ge 1.921 5.557 32.326", "Ge 1.949 1.096 33.273", "Ge -0.006 4.476 33.274", "Ge 5.745 1.099 33.274", "Ge 3.846 4.444 33.214", "Ge 1.954 1.093 35.710", "Ge -0.004 4.478 35.710", "Ge 5.744 1.096 35.710", "Ge 3.846 4.446 35.664", "Ge -0.003 0.001 36.555", "Ge -1.932 3.336 36.558", "Ge 3.848 0.000 36.654", "Ge 1.920 3.334 36.555", "Ge -0.001 -0.003 39.000", "Ge -1.929 3.335 39.002", "Ge 3.849 -0.001 39.073", "Ge 1.925 3.334 39.000", "Ge -0.003 2.223 39.882", "Ge -1.939 5.551 39.907", "Ge 3.846 2.236 39.907", "Ge 1.934 5.550 39.906", "Ge 0.000 2.222 42.325", "Ge -1.931 5.552 42.344", "Ge 3.849 2.229 42.343", "Ge 1.932 5.551 42.343", "Ge 1.922 1.112 43.214", "Ge -0.001 4.444 43.214", "Ge 5.775 1.112 43.213", "Ge 3.849 4.445 43.239", "Ge 1.925 1.111 45.654", "Ge 0.001 4.443 45.653", "Ge 5.777 1.111 45.653", "Ge 3.851 4.444 45.671", "Ge 0.000 0.002 46.540", "Ge -1.922 3.332 46.540", "Ge 3.850 -0.001 46.533", "Ge 1.923 3.332 46.541", "Ge 0.002 0.000 48.978", "Ge -1.921 3.331 48.978", "Ge 3.852 -0.002 48.972", "Ge 1.926 3.332 48.978", "Ge 0.002 2.221 49.860", "Ge -1.922 5.556 49.854", "Ge 3.852 2.221 49.854", "Ge 1.926 5.556 49.854", "Ge 0.003 2.221 52.297", "Ge -1.921 5.555 52.293", "Ge 3.853 2.220 52.293", "Ge 1.928 5.555 52.293", "Ge 1.929 1.109 53.172", "Ge 0.003 4.444 53.172", "Ge 5.778 1.109 53.172", "Ge 3.853 4.443 53.170", "Ge 1.929 1.109 55.608", "Ge 0.004 4.444 55.608", "Ge 5.778 1.109 55.608", "Ge 3.854 4.443 55.606", "Ge 0.005 -0.002 56.487", "Ge -1.921 3.332 56.488", "Ge 3.854 -0.002 56.489", "Ge 1.930 3.332 56.487"]}, "run_times": ["r²SCAN relaxation in our DFT code, 21 runs (144 atoms): 101 to 322 s each on 16 vCPUs (AMD EPYC).", "search of the dopant's sites with the learned potential PET-MAD (144 atoms): 234 s on 16 vCPUs (Intel Xeon).", "r²SCAN single point in our DFT code, 20 runs (2 to 144 atoms): 4 to 314 s each on 16 vCPUs (AMD EPYC).", "r²SCAN single point in our DFT code, 9 runs (144 atoms): 250 to 498 s each on 32 vCPUs (AMD EPYC).", "HSE06 single point in our DFT code (144 atoms): 297 s on 60 vCPUs (Intel Xeon).", "HSE06 single point in our DFT code, 4 runs (144 atoms): 211 to 271 s each on 32 vCPUs (AMD EPYC).", "HSE06 single point in our DFT code, 7 runs (2 to 144 atoms): 5 to 185 s each on 16 vCPUs (AMD EPYC).", "r²SCAN band edges of a bulk crystal in our DFT code, 4 runs (2 atoms): 3 to 5 s each on 16 vCPUs (AMD EPYC).", "HSE06 band edges of a bulk crystal in our DFT code, 2 runs (2 atoms): 6 to 8 s each on 16 vCPUs (AMD EPYC)."]}